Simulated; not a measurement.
{"formula": "K4GdNp3O12", "space_group": "Im-3m", "property": "band gap", "method": {"name": "HSE06, without phonons or spin–orbit coupling", "program": "dft", "known_error": "We have no test on such magnets, and in our tests on four magnetic dioxides of actinides HSE06 missed the measured gap by 0.3 eV on average."}, "notes": ["HSE06 with spin–orbit coupling isn't set up here for magnets.", "Spin–orbit coupling, which is left out, splits a partly filled f shell, and may change this gap markedly.", "The remaining notes are on the crystal's structure and ground state.", "A partly filled 5f shell has several states in r²SCAN, and a calculation can end in one that is up to 0.1 eV per atom above the lowest, with another gap and another ranking of the magnetic orders.", "The ground state's moments on neptunium are the spins alone, without the orbital moments that spin–orbit coupling brings. The real moments on neptunium, and their order, may be quite different, or they may vanish.", "r²SCAN puts the filled 5f levels of neptunium too high and the empty ones too low, so the real gap may be much wider than r²SCAN's, as it was by 1.5 to 2 eV in our tests of three dioxides.", "The ground state's band edges weren't searched for again with spin–orbit coupling, so its gap with that may be too wide. The ground state's two gaps alone don't show whether spin–orbit coupling has inverted the bands.", "r²SCAN can choose the wrong magnetic order, or give one to a crystal that really has none."], "caution": "Some of these results are doubtful; see the notes after them.", "values": {"band_gap_eV": 2.65, "gap_type": null, "least_direct_gap_eV": null, "band_gap_with_spin_orbit_eV": null}, "structure": {"cell": {"a": 8.565}, "sites": [["K", "8c", 0.25, 0.25, 0.25], ["Gd", "2a", 0, 0, 0], ["Np", "6b", 0, 0.5, 0.5], ["O", "12d", 0.25, 0, 0.5], ["O", "12e", 0.2672, 0, 0]], "relaxed_in": "r²SCAN", "starting_structure": "a guess, made by putting other elements into another crystal's structure, and relaxing or resizing it with learned potentials"}, "ground_state": {"method": "r²SCAN", "program": "dft", "energy_above_hull_meV_per_atom": 0, "band_gap_eV": 0.92, "band_gap_with_spin_orbit_eV": 0.06, "magnetic_order": "antiferromagnetic", "kind_of_order_is_decided_in_this_method": false}, "notes_on_the_results": {"notes": ["Whether the gap is direct is left open, since the calculated cell, of 40 atoms, is nearly 8 copies of a smaller one, whose bands it folds together.", "The moments change markedly in HSE06: one on Np is 0.99 μB and has turned over, against 1.03 μB in r²SCAN.", "The remaining notes are on the crystal's structure and ground state.", "The magnetic order is undecided, since the lowest states are too close to rank with confidence.", "A distortion to a lower symmetry strains the crystal by up to 0.2% and shifts atoms by up to 0.09 Å, which is averaged out in the structure that is given."]}, "run_times": {"this_property": ["HSE06 single point with band energies, 2 runs (40 atoms, 16 k-points, bands at 5 k-points, spin-polarised): 15 to 25 min each on 32 vCPUs (AMD EPYC).", "PBEsol+U single point, 2 runs (40 atoms, 4 k-points, spin-polarised): 96 s to 2.1 min each on 4 vCPUs (Intel Xeon).", "PBEsol+U single point (40 atoms, 4 k-points, spin-polarised): 1.7 min on 16 vCPUs (Intel Xeon).", "PBEsol+U search for the lowest filling of the orbitals (40 atoms, 4 k-points, spin-polarised, light settings): 19 min on 4 vCPUs (Intel Xeon).", "Together these used 23 vCPU-hours."]}}